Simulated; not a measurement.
{"formula": "Ag2HgGeTe3S", "space_group": "Cm", "property": "band gap under pressure", "method": {"name": "r²SCAN+rVV10, from cells of slightly less and more volume with the shape and atoms relaxed, at 0 K", "program": "dft", "known_error": "In our tests of r²SCAN on nine mostly stiff crystals without moments, the gap's dE/d ln V was on average 1.0 eV from the measured one and its dE/dP 7 meV per GPa, though a soft crystal's error per GPa can be many times that."}, "notes": ["The slopes leave out spin–orbit coupling, which can change them.", "The remaining notes are on the crystal's structure and ground state.", "r²SCAN+rVV10 puts Cu's and Ag's filled d levels too high, so such a compound's gap is typically 0.6 to 1.1 eV too narrow, and can close."], "structure": {"cell": {"a": 8.753, "b": 8.765, "c": 7.413, "beta": 125.43}, "sites": [["Ag", "4b", 0, 0.217, 0], ["Hg", "2a", 0.4256, 0, 0.5103], ["Ge", "2a", 0.9636, 0, 0.5453], ["Te", "2a", 0.3332, 0, 0.8138], ["Te", "4b", 0.3771, 0.2689, 0.2792], ["S", "2a", 0.8436, 0, 0.7389]], "relaxed_in": "r²SCAN+rVV10", "starting_structure": "a calculated one from the Open Quantum Materials Database"}, "values": {"gap_slope_with_pressure_meV_per_GPa": 77.0, "gap_slope_with_log_volume_eV": -2.94, "least_direct_gap_slope_with_log_volume_eV": -2.94, "hydrostatic_bulk_modulus_GPa": 38.2}, "ground_state": {"method": "r²SCAN+rVV10", "program": "dft", "energy_above_hull_meV_per_atom": 37, "band_gap_eV": 0.35, "band_gap_with_spin_orbit_eV": 0.25, "magnetic_order": "none"}, "notes_on_the_results": {"notes": ["With 1% less and more volume (steps of 0.01 in ln V), and the shape and atoms relaxed, the pressure changes by +0.39 and −0.37 GPa, which is a bulk modulus of 38.2 GPa. Each 1% of volume changes a by 0.49%, b by 0.23% and c by 0.30%, and the angles too.", "The r²SCAN+rVV10 gap changes by +31 meV when squeezed and by −27 meV when stretched, so dE/d ln V is −2.94 eV and dE/dP is 77.0 meV per GPa.", "The gap stays direct, so the least direct gap has nearly the same slope."]}, "run_times": {"this_property": ["r²SCAN+rVV10 relaxation in a fixed cell, 9 runs (8 atoms, 180 k-points): from 8 s (1 step) to 39 s (6 steps) on 16 vCPUs (AMD EPYC), summing to 3.8 min.", "r²SCAN+rVV10 single point with band energies, 3 runs (8 atoms, bands at 58 k-points): from 11 s (100 k-points) to 15 s (5×5×5 k-mesh) on 16 vCPUs (AMD EPYC), summing to 37 s.", "Together these used 71 vCPU-minutes."]}}